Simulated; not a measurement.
{"formula": "C5H5N3OS", "space_group": "P2_1/c", "property": "refractive index and optical absorption", "method": {"name": "r²SCAN+rVV10 by independent particles, moved to HSE06's gap, without excitons, local fields, phonons or spin–orbit coupling", "program": "dft", "known_error": "In our tests on three crystals of molecules or rare-gas atoms the refractive index was 6 to 9% too high, partly because their relaxed cells are denser than the measured ones."}, "notes": ["Local fields, which are strong in a molecule or a molecular ion, would lower the index most along its bonds, and can halve the birefringence, though they hardly changed a carbonate's.", "The onsets rest on HSE06's gap, which is too narrow in such crystals, and leave out excitons, which lower a real edge and so take back much of that error, or reverse it. In our two tests, that gap lay 0.3 and 0.4 eV above the measured edge of absorption.", "The remaining notes are on the crystal's structure and ground state.", "In a crystal of molecules, the gap in r²SCAN+rVV10 was typically 35 to 45% narrower than by G₀W₀ in our tests."], "structure": {"cell": {"a": 4.277, "b": 13.37, "c": 11.425, "beta": 94.83}, "sites": [["C", "4e", 0.0415, 0.2108, 0.2968], ["C", "4e", 0.1453, 0.6955, 0.1109], ["C", "4e", 0.2602, 0.7325, 0.5358], ["C", "4e", 0.2678, 0.603, 0.0742], ["C", "4e", 0.3391, 0.5614, 0.6659], ["H", "4e", 0.2089, 0.5944, 0.7342], ["H", "4e", 0.3016, 0.0192, 0.1642], ["H", "4e", 0.3452, 0.0377, 0.5813], ["H", "4e", 0.4112, 0.0768, 0.8191], ["H", "4e", 0.4418, 0.2464, 0.6018], ["O", "4e", 0.2181, 0.5153, 0.1206], ["N", "4e", 0.1951, 0.2233, 0.2193], ["N", "4e", 0.4339, 0.7176, 0.9637], ["N", "4e", 0.4409, 0.6175, 0.9841], ["S", "4e", 0.194, 0.6049, 0.521]], "relaxed_in": "r²SCAN+rVV10", "starting_structure": "a measured one from the Crystallography Open Database"}, "values": {"refractive_index_at_long_wavelengths": 1.78, "electronic_permittivity": 3.16, "refractive_index_at_589_nm": 1.82, "refractive_index_at_589_nm_by_polarisation": {"at 39° from a": 1.54, "along b": 1.89, "at 34° from c": 2.0}, "birefringence_at_long_wavelengths": 0.411, "birefringence_at_589_nm": 0.455, "abbe_number": 25, "onset_of_direct_absorption_at_1_per_μm_eV": 4.21, "onset_above_band_gap_eV": 0.01, "onset_of_direct_absorption_at_10_per_μm_eV": 4.73, "direct_absorption_at_589_nm_per_μm": 0, "efficiency_of_an_ideal_solar_cell_0.5_μm_thick_by_direct_absorption_percent": 0.0}, "ground_state": {"method": "r²SCAN+rVV10", "program": "dft", "energy_above_hull_meV_per_atom": 269, "magnetic_order": "none"}, "notes_on_the_results": {"notes": ["Every transition is moved up by 0.92 eV, which makes the least direct gap 4.21 eV, as in HSE06. That is also its band gap, to within 0.02 eV.", "The transition across r²SCAN+rVV10's least direct gap, at Γ, is weak: its Kane energy 2|p|²/m is 0.44 eV, as a mean over polarisations. The first transition at that point whose mean Kane energy is 1 eV or more lies 0.76 eV higher.", "Some polarisation reaches 1 per μm at 4.21 eV, and at 4.76 eV all of them do, a spread of 0.56 eV. The first polarisation lies along b and the last at 35° from c, 90° apart.", "Up to 11 eV, the mean ε₂, smoothed by 0.1 eV, has 5 peaks, of which the lowest in energy and the most prominent are 3.3 at 5.2 eV, 2.7 at 6.3 eV, 3.3 at 7.6 eV and 3.1 at 9.2 eV.", "The remaining notes are on the crystal's structure and ground state.", "Its volume ends 7% smaller than in the measured structure from which it began. The calculation leaves out thermal and zero-point expansion."]}, "run_times": {"this_property": ["HSE06 single point with band energies (60 atoms, 10 k-points, bands at 8 k-points): 40 s on 32 vCPUs (Intel Xeon).", "r²SCAN+rVV10 single point with independent-particle optics (60 atoms, 45 k-points, 256 bands, k·p interpolation between the k-points): 44 s on 16 vCPUs (AMD EPYC).", "r²SCAN+rVV10 single point with independent-particle optics (60 atoms, 45 k-points, 1 k-point for the optics, 86 empty bands): 25 s on 16 vCPUs (AMD EPYC).", "Together these used 40 vCPU-minutes."]}}